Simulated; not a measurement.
{"formula": "SrYNi2P2", "space_group": "P-3m1", "property": "electric field gradients and quadrupole couplings", "method": {"name": "r²SCAN", "program": "our DFT code", "known_error": "In our tests on 74 crystals, 83 quadrupole couplings of various elements lay typically 10% from the measured ones, and within 25% four times in five, though small ones can be far off."}, "notes": ["The gradients are for atoms at rest. Vzz is the tensor's principal value of largest size. A coupling is the size of eQVzz/h, for the isotope's tabulated quadrupole moment Q (Stone, IAEA, INDC(NDS)-0833, 2021).", "The gradient at Ni is less sure than the known error says. In our repeats of gradients over 0.3 × 10²¹ V/m² that passed our other checks, our DFT code's and VASP's sizes differed by over a quarter at 17 of 48 sites of Ni and 12 of 44 of Ir, against 4% of all others."], "caution": "Some of these results are doubtful; see the notes after them.", "values": {"sites": {"Sr": {"Vzz_1e21_V_per_m2": -5.43, "asymmetry": 0.0, "isotope": "87Sr", "quadrupole_coupling_size_MHz": 40.0, "highest_NQR_line_MHz": 6.67}, "Y": {"Vzz_1e21_V_per_m2": -1.98, "asymmetry": 0.0}, "Ni": {"Vzz_1e21_V_per_m2": 4.11, "asymmetry": 0.0, "Vzz_axis": "along c", "isotope": "61Ni", "quadrupole_coupling_size_MHz": 16.1, "highest_NQR_line_MHz": 8.06}, "P": {"Vzz_1e21_V_per_m2": -0.57, "asymmetry": 0.0}}}, "structure": {"cell": {"a": 3.897, "c": 8.336}, "sites": [["Sr", "1a", 0, 0, 0], ["Y", "1b", 0, 0, 0.5], ["Ni", "2d", "1/3", "2/3", 0.2707], ["P", "2d", "1/3", "2/3", 0.731]], "relaxed_in": "r²SCAN", "starting_structure": "a calculated one from the Alexandria database"}, "ground_state": {"method": "r²SCAN", "program": "our DFT code", "energy_above_hull_meV_per_atom": 12, "magnetic_order": "none"}, "notes_on_the_results": {"notes": ["By Löwdin's projections, Ni's d orbitals hold 8.92 electrons, and dxy + dx²−y² − (dxz + dyz)/2 − dz² is −0.19, with z along the axis of Vzz. These counts move charge from anions to cations, so they compare only between sites with like neighbours, and to about 0.03 electron. A positive imbalance makes Vzz more positive, but uneven p orbitals, which aren't counted, often outweigh it.", "At Sr, Y and P, a coarser mesh of k-points may change the gradient by up to a quarter, or by 0.04 × 10²¹ V/m² where it is small."]}, "run_times": {"this_property": ["Our DFT code, r²SCAN single point with electric field gradients (6 atoms, 4,320 k-points): 13 s on 16 vCPUs (AMD EPYC).", "Our DFT code, r²SCAN single point with electric field gradients (6 atoms, 1,944 k-points): 19 s on 4 vCPUs (AMD EPYC).", "Our DFT code, r²SCAN single point (6 atoms, 882 k-points): 20 s on 4 vCPUs (AMD EPYC).", "Together these used 6.1 vCPU-minutes."]}}